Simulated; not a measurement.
{"formula": "PbCrO4", "space_group": "P2_1/c", "property": "relaxed structure and ground state", "method": {"name": "r²SCAN+D3", "program": "dft", "in_general": "The crystal is relaxed with density functional theory in a plane-wave PAW code, using r²SCAN+D3, with spin. That is r²SCAN, a meta-GGA functional, with the D3(BJ) correction for dispersion forces. DFT starts from a learned potential's guess (PET-MAD or PET-OMat) where that lies near the starting structure, and from the starting structure too where the guess goes far. A few collinear magnetic orders are tried wherever a moment survives, and the relaxation keeps the starting symmetry unless such an order lowers it. All this is at 0 K, for perfectly ordered crystals, without zero-point energy, spin–orbit coupling or a Hubbard U. D3 adds an attraction between pairs of atoms, whose strength goes by their elements and their numbers of neighbours. It is used with Becke–Johnson damping and without its three-body term. D4 has one, but its pair terms differ too, since they depend on charges and have other fitted numbers. In the binding between layers, chains or molecules, that difference outweighed the triples in about half of 38 crystals that we compared. For some elements the pairs' strength can change abruptly with the number of neighbours, which put steps of up to 75 meV per atom in the energies of their measured crystals as we scaled the cells. Such steps turned up with Cr, Mn, Fe, Co, Ni, Ge, Mo, Tc, Ru, Pd, In, Sn, W, Re, Tl and Pb, though seldom with some of them.", "caveats": ["Spin–orbit coupling, which is left out, may narrow this gap. In our tests on 186 insulators with lead, pooled over methods from PBE and r²SCAN to hybrids and G₀W₀, it took 0.3 eV off the gap in the median, and up to 1.4."]}, "notes": ["The dispersion term of r²SCAN+D3 can change abruptly with an atom's number of neighbours. As we scaled measured crystals' cells, this put steps of up to 53 meV per atom in the energies of some with Cr, and of up to 6 meV per atom in the energies of some with Pb. We didn't check this crystal or its elements' references for such a step. One could make its cell and energy wrong."], "caution": "Some of these results are doubtful; see the notes after them.", "values": {"volume_Å3_per_atom": 14.42, "density_g_per_cm3": 6.2, "formation_energy_eV_per_atom": -1.788, "band_gap_eV": 2.0, "least_direct_gap_eV": 2.08, "magnetic_order": "none"}, "structure": {"cell": {"a": 6.773, "b": 7.392, "c": 8.701, "beta": 127.41}, "sites": [["Pb", "4e", 0.1757, 0.1437, 0.2796], ["Cr", "4e", 0.3227, 0.6652, 0.2016], ["O", "4e", 0.1429, 0.6551, 0.6265], ["O", "4e", 0.198, 0.5078, 0.2509], ["O", "4e", 0.3459, 0.6008, 0.0312], ["O", "4e", 0.3933, 0.2127, 0.1119]], "relaxed_in": "r²SCAN+D3", "starting_structure": "a measured one from the Crystallography Open Database", "before_relaxation": {"space_group": "P2_1/c", "cell": {"a": 6.799, "b": 7.438, "c": 8.727, "beta": 127.11}, "sites": [["Pb", "4e", 0.1756, 0.1455, 0.2787], ["Cr", "4e", 0.3192, 0.6636, 0.2011], ["O", "4e", 0.1355, 0.6575, 0.6245], ["O", "4e", 0.1964, 0.5042, 0.2538], ["O", "4e", 0.3437, 0.5999, 0.0295], ["O", "4e", 0.396, 0.2141, 0.1141]]}}, "measured": ["Measured at an unlisted temperature: a = 6.799 Å, b = 7.438 Å, c = 8.727 Å and β = 127.11° (Effenberger and Pertlik, Zeitschrift für Kristallographie, 1986; COD 9015975). The relaxed volume is 1.7% smaller. In the measured cell, the relaxed fractional coordinates put every atom within 0.05 Å of its measured place."], "notes_on_the_results": {"notes": ["Relaxed PbCrO₄: space group P2_1/c, 24 atoms in the primitive cell, 14.42 Å³ per atom, 6.20 g/cm³", "Neighbours: Pb has 8 O at 2.51 to 2.81 Å [1 more O at 3.11 Å]. Cr has 4 O (1 at 1.63, 1 at 1.64 and 2 at 1.65 Å) [CrO₄ tetrahedron, angles 105 to 112°]. O1 has 1 Cr at 1.65 Å and 2 Pb at 2.52 and 2.81 Å. O2 has 1 Cr at 1.64 Å and 2 Pb at 2.58 and 2.72 Å. O3 has 1 Cr at 1.65 Å and 2 Pb at 2.51 and 2.61 Å. O4 has 1 Cr at 1.63 Å and 2 Pb at 2.55 and 2.68 Å. The shortest Pb–Cr distance is 3.31 Å.", "Formation energy: −1.788 eV per atom, from fcc Pb (space group Fm-3m), antiferromagnetic bcc Cr (space group Im-3m) and O₂ molecules.", "D3's coefficients for Cr aren't steady in this crystal. As its lengths go from 85% to 102%, their change moves D3's energy by 24 meV per atom, by the program s-dftd3. In our tests of HSE06+D3, crystals in which it moved by over 8 meV per atom typically came out 2% larger in volume than in r²SCAN+rVV10, and others 3% smaller. So this cell and its energy may be false.", "Magnetism: no moments survive from a start with parallel spins.", "Band gap (r²SCAN+D3): 2.00 eV, indirect, from a point near k = (0.45, 0, −0.28) to the zone-boundary point k = (0.5, 0, 0). At their nearest, the two edges' k-points lie 0.29 Å⁻¹ apart. The least direct gap is 2.08 eV, at a point near k = (0.48, 0.02, −0.17). Spin–orbit coupling, which is left out, may narrow this gap. In our tests on 186 insulators with lead, pooled over methods from PBE and r²SCAN to hybrids and G₀W₀, it took 0.3 eV off the gap in the median, and up to 1.4. Here k is in the reciprocal axes of the conventional cell."], "on_the_method": {"caveats": ["D3's coefficients for Cr aren't steady in this crystal. As its lengths go from 85% to 102%, their change moves D3's energy by 24 meV per atom, by the program s-dftd3. In our tests of HSE06+D3, crystals in which it moved by over 8 meV per atom typically came out 2% larger in volume than in r²SCAN+rVV10, and others 3% smaller. So this cell and its energy may be false.", "D3's coefficients change steeply with this crystal's size, which may have given it a false cell, energy, modulus or magnetic order."]}}, "run_times": {"this_calculation": ["The learned potential PET-OMat, first guess at the structure, which DFT may not use (24 atoms): 9 s on 4 vCPUs (AMD EPYC).", "r²SCAN+D3 single point (24 atoms, 36 k-points, spin-polarised): 38 s on 16 vCPUs (Intel Xeon).", "r²SCAN+D3 relaxation, 2 runs (24 atoms): 30 s (120 k-points, 2 steps) and 57 s (36 k-points, 14 steps) on 16 vCPUs (AMD EPYC).", "r²SCAN+D3 single point with band energies, 3 runs (24 atoms, 36 k-points): from 5 s (bands at 15 k-points) to 27 s (bands at 90 k-points) on 16 vCPUs, summing to 49 s.", "s-dftd3, D3 dispersion energies at several volumes (24 atoms): 2 s on 4 vCPUs (Intel Xeon).", "Together these used 47 vCPU-minutes."]}}